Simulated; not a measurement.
{"formula": "CaFe5O7", "space_group": "Cmcm", "property": "Bader charges", "method": {"name": "r²SCAN+U (U = 2.5 eV on Fe), with Bader's analysis of the density", "program": "our DFT code", "known_error": "In our tests on over 100 crystals, our DFT code's and VASP's mean charges of an element differed by 0.01 e in the median, and by about 0.3 e at most, in perchlorates, where our DFT code's match a calculation with all the electrons."}, "notes": ["Sites are numbered by element in the order of the structure's list, and are given only where an element's atoms differ by 0.05 e or more.", "A Bader charge is not an oxidation state: in a salt it's usually smaller, and in an alloy it also counts how the atoms share the space.", "Our own script averages the atoms' charges, and gives any maximum of the density on a bond between two like atoms of a non-metal or metalloid to those atoms.", "The remaining notes are on the crystal's structure and ground state.", "In our tests on oxides, the gap in r²SCAN with a U missed measured ones by 0.5 eV on average, and was about as often too wide as too narrow.", "r²SCAN+U can choose the wrong magnetic order, or give one to a crystal that really has none."], "caution": "The crystal's structure or ground state is in some doubt; see the notes after the results.", "values": {"mean_charges_e": {"Ca": 1.56, "Fe": 1.6, "O": -1.37}, "charges_of_unlike_sites_e": {"Fe1": 1.45, "Fe2": 1.84, "Fe3": 1.44}, "mean_basin_volumes_Å3": {"Ca": 11.0, "Fe": 8.7, "O": 12.1}}, "structure": {"cell": {"a": 3.066, "b": 9.988, "c": 18.232}, "sites": [["Ca", "4c", 0, 0.2266, 0.25], ["Fe", "4a", 0, 0, 0], ["Fe", "8f", 0, 0.2677, 0.5756], ["Fe", "8f", 0, 0.4743, 0.1561], ["O", "4c", 0, 0.5584, 0.25], ["O", "8f", 0, 0.0977, 0.0983], ["O", "8f", 0, 0.1723, 0.6654], ["O", "8f", 0, 0.3519, 0.0319]], "relaxed_in": "r²SCAN+U (U = 2.5 eV on Fe)", "starting_structure": "a calculated one from the Materials Project"}, "ground_state": {"method": "r²SCAN+U", "program": "our DFT code", "energy_above_hull_meV_per_atom": 25, "magnetic_order": "antiferromagnetic"}, "notes_on_the_results": {"notes": ["The remaining notes are on the crystal's structure and ground state.", "Another structure of this formula, one from the Materials Project in space group P2_1/m, lies 17 meV per atom below the crystal.", "The lowest calculated mixture of competing phases rests on the fitted energy of Fe, with which that metal's compounds are usually off by 0.1 eV for each of its atoms, and seldom by over 0.3. Alloys and other metal-rich compounds of Fe are left out in r²SCAN+U, and one of them might lower the mixture.", "In its magnetic order, a distortion shifts atoms by up to 0.01 Å, which is averaged out in the structure that is given."]}, "run_times": {"this_property": ["Our DFT code, r²SCAN+U single point with Bader charges (52 atoms, 84 k-points, spin-polarised): 3.7 min on 16 vCPUs (AMD EPYC)."]}}